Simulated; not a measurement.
{"formula": "Sc2Se3", "space_group": "Fddd", "property": "dielectric response", "method": {"name": "r²SCAN perturbation theory, at 0 K", "program": "dft", "known_error": "In our tests against measurements, in r²SCAN, electronic permittivities over 5, in transition metals' compounds, were typically 16% too high (12 crystals), and static ones from 20 to 40 were 16% off (20, mostly measured at room temperature)."}, "notes": ["In our tests on crystals that have gaps under 1.5 eV and no Pb or Bi, the electronic permittivity was up to 40% off.", "The indices and the reflectance, at normal incidence, hold well below the gap and above the vibrations, and the polarisability is by Clausius and Mossotti's relation. A single permittivity is a mean over directions, and the single index and the reflectance follow from the mean electronic permittivity. The principal indices are listed lowest first, and the birefringence is their spread.", "Tensors have x along a and y in the plane of a and b, and a Born tensor is that of the atom at its site's listed position, with a row for each direction of the field. An element's sites are numbered in the structure's order.", "The listed frequencies are harmonic, at Γ and transverse, with each degenerate set given once. Stability away from Γ wasn't calculated."], "structure": {"origin_choice": 2, "cell": {"a": 7.724, "b": 10.882, "c": 23.079}, "sites": [["Sc", "16g", 0.125, 0.125, 0.042], ["Sc", "16g", 0.125, 0.125, 0.3762], ["Se", "16e", 0.3703, 0.125, 0.125], ["Se", "32h", 0.1199, 0.3722, 0.2066]], "relaxed_in": "r²SCAN", "starting_structure": "a calculated one from the Materials Project"}, "values": {"static_permittivity": 21.3, "electronic_permittivity": 8.39, "ionic_permittivity": 13.0, "refractive_index": 2.9, "principal_refractive_indices": [2.875, 2.894, 2.919], "birefringence": 0.044, "reflectance_below_the_gap": 0.237, "electronic_polarisability_Å3_per_formula_unit": 20.6, "static_permittivity_tensor": [[21.1, 0, 0], [0, 22.1, 0], [0, 0, 20.8]], "electronic_permittivity_tensor": [[8.27, 0, 0], [0, 8.37, 0], [0, 0, 8.52]], "born_charges_e": [{"site": "Sc1", "mean": 3.69, "tensor": [[3.02, 0.7, 0], [0.63, 3.25, 0], [0, 0, 4.8]]}, {"site": "Sc2", "mean": 4.21, "tensor": [[4.67, -1.33, 0], [-1.47, 4.59, 0], [0, 0, 3.37]]}, {"site": "Se1", "mean": -2.54, "tensor": [[-1.57, 0, 0], [0, -3.75, -0.06], [0, -0.13, -2.29]]}, {"site": "Se2", "mean": -2.68, "tensor": [[-3.06, 0.27, 0.94], [0.27, -2.04, 0.21], [0.89, 0.27, -2.94]]}], "infrared_active_frequencies_cm-1": [83, 89, 109, 112, 127, 132, 139, 147, 150, 165, 165, 180, 181, 187, 197, 203, 203, 229, 259, 275, 292], "permittivity_that_each_adds": [0.05, 0.03, 0.28, 0.0, 0.77, 0.18, 0.06, 0.06, 0.02, 0.78, 0.01, 3.28, 2.45, 3.22, 0.02, 0.15, 1.25, 0.04, 0.12, 0.12, 0.05], "other_optical_frequencies_cm-1": [60, 76, 92, 96, 106, 108, 114, 115, 115, 117, 125, 128, 129, 141, 145, 150, 156, 157, 159, 167, 178, 183, 185, 187, 189, 196, 199, 201, 201, 205, 234, 242, 273, 283, 293, 298], "highest_polar_longitudinal_frequency_cm-1": 306}, "ground_state": {"method": "r²SCAN", "program": "dft", "energy_above_hull_meV_per_atom": 0, "magnetic_order": "none"}, "notes_on_the_results": {"notes": ["Of the 13.0 that the ions add to the mean permittivity, 3.28 comes from the vibration at 180 cm⁻¹ (kinetic energy 75% Sc and 25% Se), 3.22 from that at 187 cm⁻¹ (54% Sc and 46% Se) and 2.45 from that at 181 cm⁻¹ (51% Sc and 49% Se). The lowest vibration that adds 0.1 or more is at 109 cm⁻¹ (66% Se and 34% Sc), and adds 0.28. The polar vibrations' mean frequency, weighted by what each adds and taken over inverse squares, is 174 cm⁻¹.", "The lowest optical vibration's kinetic energy is 66% Se and 34% Sc, and the highest one's 92% Sc.", "The structure's symmetry forbids piezoelectricity.", "The remaining notes are on the crystal's structure and ground state.", "At its size, the gap in r²SCAN is typically 20 to 40% too narrow, by our tests, and can be under half the real one."]}, "run_times": {"this_property": ["r²SCAN DFPT Γ-point phonons, permittivity and Born charges with their ground state (20 atoms, 48 k-points, 96-point k-mesh for the field's response in a reduced basis): 17 min on 16 vCPUs (AMD EPYC)."]}}